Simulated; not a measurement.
{"property": "hyperfine couplings of a paramagnetic defect, as ESR and ENDOR would see them", "host": "β-Si₃N₄", "formula": "Si3N4", "defect": "Mg on a site of Si next to Ti on a site of Si", "symbol": "Mg_Si–Ti_Si", "charge": -1, "spin_S": "1/2", "method": "Every coupling is calculated by DFT, and not measured, in the plane-wave PAW program VASP 6.6.1 (a patched build), with the tensors as in Szász, Hornos, Marsman and Gali (Phys. Rev. B 88, 075202). Each is under its method's name: the screened hybrid HSE06; DD-PBE0, an unscreened hybrid with a share of 1/ε∞ = 0.248 of exact exchange (with ε∞ from r²SCAN in our DFT code); the meta-GGA r²SCAN; or the GGA PBEsol. With less exact exchange a trapped carrier tends to spread further. The cell has 168 sites, on r²SCAN's lattice from our DFT code, with the Γ point alone, a cutoff of 405 eV and the PAW files Mg_pv, N, Si_GW and Ti_sv. The starting structure and the spin came from an earlier search over sites, shapes and spins, in r²SCAN and HSE06 in our DFT code. HSE06 relaxed it at that spin, aiming at forces under 0.05 eV/Å. Each method was then made self-consistent at that one structure and spin, from HSE06's orbitals. The contact term includes VASP's perturbative term for the core's polarisation at N and Ti, which VASP finds with a GGA's potential in every method. It leaves out the frozen core's polarisation at Mg and Si. The calculation is scalar-relativistic, with no spin–orbit coupling, and so has no g shift and no orbital term. It has no vibrations either. Nuclear spins, moments and abundances are from EasySpin's table, after Stone (IAEA INDC(NDS)-0658 and 0650).", "lab_check": "For nuclei other than transition-metal guests' own, the method passed its check against 73 measured couplings of 45 centres: HSE06's median error in a coupling's size was 7%, with 65 within 30%. DD-PBE0's was 7%, r²SCAN's 10% and PBEsol's 19%. HSE06's median error in 16 measured quadrupole couplings' sizes was 8%, and 58 of 71 centres had the point group of their source's model. Signs weren't checked, and many of the measured values were read from abstracts or from others' tables. Another 8 measured centres have no finished calculation.", "known_error": "In tests in HSE06 on a few centres, the largest coupling of the atom with the most spin changed by up to 7% in a cell twice as large (5 centres, in SiC, AlN, Si₃N₄ and HfO₂), by up to 3% with a higher cutoff and finer grids (9 centres), and by under 1% when relaxed further (10). In the first two of those tests, weaker couplings changed by up to 11% and 6%. All of those were at the Γ point. For five more centres in smaller cells of InGaZnO₄, In₂O₃ and ZnO, three of them at a mean-value point, the higher cutoff and finer grids changed none by over 4%. In narrower gaps the spin reaches further, and the errors are larger: for Se⁺ in Si, in PBEsol, 512 sites on a mesh changed the nearest Si's coupling by about 20%, and a weaker one by over a factor of two. Each PAW file was tested on a few small radicals or free ions, against all-electron X2C in PySCF in the same functional, with the coupling's operator by our own code. Each isotope below has VASP's error in a for the worst test with s-like spin, and for the worst with pure p or d spin, whose a comes from polarisation alone, where there was such a test. Those errors are percentages of the all-electron HSE06 value, and a positive one lies on the side away from zero. With p or d spin, much of r²SCAN's and PBEsol's difference from HSE06 in a is this error in the core's treatment, so b and the atoms' spins compare the functionals more fairly. The field gradients weren't tested in that way. Quadrupole couplings of B, Zn, Ga, Ge and In may be somewhat off. Searching 61 defects again, with three times the random moves, found a lower state at 7 of their 183 stable charges (4%).", "definitions": "Couplings are for H = S·A·I, with the state's whole spin S, and include the sign of the isotope's magnetic moment. The isotropic part a is the contact term. The axial part b is half of the dipolar principal value of largest size, so an axial tensor has a + 2b along its axis and a − b across it. At g = 2, 28.0 MHz splits a line by 1 mT. Vzz is the electric field gradient's principal value of largest size, and η is |Vxx − Vyy|/|Vzz|. In the methods other than HSE06, b and Vzz are from the principal values whose axes lie nearest to HSE06's. An atom's spin is the net spin, in electrons, of all the space that is nearer to it than to any other atom, so a vacancy's is shared among its neighbours. The parts by angular momentum are those within its PAW sphere, which misses much of a diffuse orbital and can take in some of a neighbour's. Places are in Å from the defect's middle. They and the axes are in the Cartesian frame of the primitive cell below. A small v is a vacancy.", "structure_in_HSE06": {"in_words": "One Ti lies on a 4-fold site of Si, with 4 N at 1.77 to 1.91 Å. One Mg lies on a 4-fold site of Si, with 4 N at 1.93 to 2.02 Å. Those two atoms are 3.07 Å apart.", "atoms_as_element_x_y_z_spin": ["Ti -0.11 1.34 -0.75 0.00", "Mg 0.11 -1.34 0.75 0.00", "N 0.15 -0.40 -0.95 0.00", "N 1.67 1.97 -0.71 0.00", "N -0.97 1.78 -2.38 0.00", "N -0.96 1.72 0.92 0.00", "N 0.18 -0.37 2.41 0.00", "N -1.37 -2.58 0.73 0.00", "N 1.67 -2.62 0.73 0.74"]}, "spin_on_all_atoms_by_element": {"HSE06": {"Mg": 0.0, "N": 0.99, "Si": 0.01, "Ti": 0.0}, "DD-PBE0": {"Mg": 0.0, "N": 0.99, "Si": 0.01, "Ti": 0.0}, "r²SCAN": {"Mg": 0.0, "N": 1.0, "Si": 0.0, "Ti": 0.0}, "PBEsol": {"Mg": 0.0, "N": 0.99, "Si": 0.02, "Ti": 0.0}}, "isotopes": {"²⁵Mg": {"I": "5/2", "γ/2π_MHz/T": -2.608, "Q_barn": 0.199, "natural_abundance_percent": 10.0, "tests_on_radicals": {"with s-like spin": {"all_electron_a_in_HSE06_MHz": -177, "VASP's_error_percent": {"HSE06": 0, "r²SCAN": -6, "PBEsol": 0}}, "VASP's_error_in_b_in_HSE06_percent": 1}}, "⁴⁷Ti": {"I": "5/2", "γ/2π_MHz/T": -2.404, "Q_barn": 0.302, "natural_abundance_percent": 7.44, "tests_on_radicals": {"with pure d spin": {"all_electron_a_in_HSE06_MHz": 54.8, "VASP's_error_percent": {"HSE06": 21, "r²SCAN": -7}}, "with s-like spin": {"all_electron_a_in_HSE06_MHz": -40.1, "VASP's_error_percent": {"HSE06": -18, "r²SCAN": 28, "PBEsol": -20}}, "VASP's_error_in_b_in_HSE06_percent": 6}}, "¹⁴N": {"I": "1", "γ/2π_MHz/T": 3.078, "Q_barn": 0.02044, "natural_abundance_percent": 99.632, "tests_on_radicals": {"with s-like spin": {"all_electron_a_in_HSE06_MHz": 127, "VASP's_error_percent": {"HSE06": 2, "r²SCAN": 13, "PBEsol": 5}}, "with pure p spin": {"all_electron_a_in_HSE06_MHz": 26.2, "VASP's_error_percent": {"HSE06": 6, "r²SCAN": 67, "PBEsol": 22}}, "VASP's_error_in_b_in_HSE06_percent": 3}}, "²⁹Si": {"I": "1/2", "γ/2π_MHz/T": -8.465, "natural_abundance_percent": 4.6832, "tests_on_radicals": {"with s-like spin": {"all_electron_a_in_HSE06_MHz": -416, "VASP's_error_percent": {"HSE06": 1, "r²SCAN": -5, "PBEsol": 2}}, "with pure p spin": {"all_electron_a_in_HSE06_MHz": -145, "VASP's_error_percent": {"HSE06": 3, "r²SCAN": -15, "PBEsol": 8}}, "VASP's_error_in_b_in_HSE06_percent": -1}}}, "about_the_shells": "No symmetry was imposed on the runs. The approximate point group has those of the crystal's operations that keep the nearby atoms within 0.07 Å (0.2 Å in a flexible network, if its bonds match), and the main spins and their couplings within 15%, in HSE06 or on a mesh if one was run. Spins and tensors are averaged over it, since the supercell and its k-point often have less symmetry than the defect. Where they split like nuclei by more than that, the group found is too low. A shell is the nuclei of one element that lie about as far from the defect's middle and whose principal values match within about 5% of the largest, by symmetry or by chance. Its values are their mean, and its place, neighbours and axis are those of one of them. Only the defect's own atoms, those with the most spin and the most strongly coupled are given, and none that lies nearly as close to the defect's image in the next cell. The values are for one frozen structure, whose spin can be gathered on fewer atoms than ESR finds. A real centre that hops or tunnels between like distortions shows their average, and one on another of the host's sites may differ.", "approximate_point_group": "C1", "shells": [{"nucleus": "²⁵Mg", "count": 1, "role": "the defect's own", "place_Å": "0.11 -1.34 0.75", "from_the_nearest_atom_with_the_most_spin_Å": 2.02, "neighbours": "4 N at 1.93 to 2.02 Å", "spin_on_each_atom": {"HSE06": -0.001, "DD-PBE0": -0.001, "r²SCAN": -0.002, "PBEsol": -0.001}, "spin_in_its_sphere_in_HSE06": {"s": -0.001, "p": -0.002}, "isotropic_a_MHz": {"HSE06": 2.75, "DD-PBE0": 2.74, "r²SCAN": 2.62, "PBEsol": 2.15}, "axial_b_MHz": {"HSE06": -0.17, "DD-PBE0": -0.17, "r²SCAN": -0.14, "PBEsol": -0.14}, "principal_values_in_HSE06_MHz": [2.97, 2.86, 2.41], "axis_of_b_in_HSE06": "0.74 -0.67 0.02", "quadrupole_coupling_eQVzz/h_MHz": {"HSE06": 8.38, "DD-PBE0": 8.35, "r²SCAN": 7.84, "PBEsol": 6.61}, "η_in_HSE06": 0.75}, {"nucleus": "⁴⁷Ti", "count": 1, "role": "the defect's own", "place_Å": "-0.11 1.34 -0.75", "from_the_nearest_atom_with_the_most_spin_Å": 4.59, "neighbours": "4 N at 1.77 to 1.91 Å", "spin_on_each_atom": {"HSE06": -0.001, "DD-PBE0": -0.001, "r²SCAN": -0.001, "PBEsol": -0.001}, "spin_in_its_sphere_in_HSE06": {"d": -0.001}, "isotropic_a_MHz": {"HSE06": 0.09, "DD-PBE0": 0.1, "r²SCAN": 0.16, "PBEsol": 0.19}, "core's_part_of_a_in_HSE06_MHz": -0.05, "axial_b_MHz": {"HSE06": -0.03, "DD-PBE0": -0.03, "r²SCAN": -0.03, "PBEsol": -0.02}, "principal_values_in_HSE06_MHz": [0.14, 0.11, 0.03], "quadrupole_coupling_eQVzz/h_MHz": {"HSE06": -29.1, "DD-PBE0": -29.2, "r²SCAN": -29.1, "PBEsol": -28.8}, "η_in_HSE06": 0.37}, {"nucleus": "¹⁴N", "count": 1, "role": "the one with the most spin in HSE06", "place_Å": "1.67 -2.62 0.73", "neighbours": "2 Si at 1.74 Å and 1 Mg at 2.02 Å", "spin_on_each_atom": {"HSE06": 0.744, "DD-PBE0": 0.746, "r²SCAN": 0.686, "PBEsol": 0.538}, "spin_in_its_sphere_in_HSE06": {"s": 0.018, "p": 0.489}, "isotropic_a_MHz": {"HSE06": 23.6, "DD-PBE0": 23.1, "r²SCAN": 42.6, "PBEsol": 13.2}, "core's_part_of_a_in_HSE06_MHz": -35.4, "axial_b_MHz": {"HSE06": 36.0, "DD-PBE0": 36.1, "r²SCAN": 33.9, "PBEsol": 25.8}, "principal_values_in_HSE06_MHz": [95.6, -12.4, -12.3], "axis_of_b_in_HSE06": "0.00 0.00 1.00", "quadrupole_coupling_eQVzz/h_MHz": {"HSE06": 4.95, "DD-PBE0": 4.98, "r²SCAN": 4.48, "PBEsol": 3.25}, "η_in_HSE06": 0.7}, {"nucleus": "²⁹Si", "count": 1, "place_Å": "3.21 -1.81 0.73", "from_the_nearest_atom_with_the_most_spin_Å": 1.74, "neighbours": "4 N at 1.72 to 1.74 Å", "spin_on_each_atom": {"HSE06": 0.003, "DD-PBE0": 0.003, "r²SCAN": -0.001, "PBEsol": 0.003}, "spin_in_its_sphere_in_HSE06": {"s": -0.003, "p": -0.007, "d": 0.007}, "isotropic_a_MHz": {"HSE06": 28.9, "DD-PBE0": 28.9, "r²SCAN": 27.9, "PBEsol": 20.2}, "axial_b_MHz": {"HSE06": 0.25, "DD-PBE0": 0.25, "r²SCAN": 0.22, "PBEsol": 0.34}, "principal_values_in_HSE06_MHz": [29.4, 28.8, 28.5], "axis_of_b_in_HSE06": "-0.11 0.99 -0.01"}, {"nucleus": "²⁹Si", "count": 1, "place_Å": "1.34 -4.33 0.74", "from_the_nearest_atom_with_the_most_spin_Å": 1.74, "neighbours": "4 N at 1.72 to 1.74 Å", "spin_on_each_atom": {"HSE06": 0.006, "DD-PBE0": 0.006, "r²SCAN": 0.003, "PBEsol": 0.007}, "spin_in_its_sphere_in_HSE06": {"s": -0.003, "p": -0.006, "d": 0.008}, "isotropic_a_MHz": {"HSE06": 28.1, "DD-PBE0": 28.1, "r²SCAN": 27.3, "PBEsol": 19.0}, "axial_b_MHz": {"HSE06": 0.41, "DD-PBE0": 0.41, "r²SCAN": 0.41, "PBEsol": 0.45}, "principal_values_in_HSE06_MHz": [29.0, 27.9, 27.6], "axis_of_b_in_HSE06": "0.78 -0.62 0.01"}, {"nucleus": "¹⁴N", "count": 1, "place_Å": "1.52 -2.50 3.57", "from_the_nearest_atom_with_the_most_spin_Å": 2.85, "neighbours": "3 Si at 1.73 to 1.77 Å", "spin_on_each_atom": {"HSE06": 0.081, "DD-PBE0": 0.08, "r²SCAN": 0.091, "PBEsol": 0.092}, "spin_in_its_sphere_in_HSE06": {"s": 0.003, "p": 0.06}, "isotropic_a_MHz": {"HSE06": 5.8, "DD-PBE0": 5.69, "r²SCAN": 7.55, "PBEsol": 3.72}, "core's_part_of_a_in_HSE06_MHz": -4.54, "axial_b_MHz": {"HSE06": 4.71, "DD-PBE0": 4.67, "r²SCAN": 5.23, "PBEsol": 4.87}, "principal_values_in_HSE06_MHz": [15.2, 1.09, 1.08], "axis_of_b_in_HSE06": "0.00 0.00 1.00", "quadrupole_coupling_eQVzz/h_MHz": {"HSE06": -1.52, "DD-PBE0": -1.53, "r²SCAN": -1.43, "PBEsol": -1.36}, "η_in_HSE06": 0.1}, {"nucleus": "¹⁴N", "count": 1, "place_Å": "1.53 -2.51 -2.13", "from_the_nearest_atom_with_the_most_spin_Å": 2.86, "neighbours": "3 Si at 1.74 to 1.76 Å", "spin_on_each_atom": {"HSE06": 0.075, "DD-PBE0": 0.074, "r²SCAN": 0.086, "PBEsol": 0.093}, "spin_in_its_sphere_in_HSE06": {"s": 0.003, "p": 0.056}, "isotropic_a_MHz": {"HSE06": 5.25, "DD-PBE0": 5.15, "r²SCAN": 6.97, "PBEsol": 3.72}, "core's_part_of_a_in_HSE06_MHz": -4.23, "axial_b_MHz": {"HSE06": 4.39, "DD-PBE0": 4.36, "r²SCAN": 4.94, "PBEsol": 4.91}, "principal_values_in_HSE06_MHz": [14.0, 0.86, 0.85], "axis_of_b_in_HSE06": "0.00 0.01 1.00", "quadrupole_coupling_eQVzz/h_MHz": {"HSE06": -1.6, "DD-PBE0": -1.61, "r²SCAN": -1.5, "PBEsol": -1.37}, "η_in_HSE06": 0.07}, {"nucleus": "²⁹Si", "count": 1, "place_Å": "3.12 -1.81 3.63", "from_the_nearest_atom_with_the_most_spin_Å": 3.33, "neighbours": "4 N at 1.73 to 1.74 Å", "spin_on_each_atom": {"HSE06": 0.0, "DD-PBE0": 0.0, "r²SCAN": 0.0, "PBEsol": 0.002}, "spin_in_its_sphere_in_HSE06": {"d": 0.001}, "isotropic_a_MHz": {"HSE06": 3.42, "DD-PBE0": 3.36, "r²SCAN": 4.19, "PBEsol": 3.8}, "axial_b_MHz": {"HSE06": -0.58, "DD-PBE0": -0.59, "r²SCAN": -0.58, "PBEsol": -0.47}, "principal_values_in_HSE06_MHz": [4.09, 3.93, 2.25], "axis_of_b_in_HSE06": "0.45 0.36 0.82"}], "agreement_between_methods": {"about": "Each is against HSE06. The overlap is 1 − Σ|s − s′|/Σ(|s| + |s′|) over all atoms, and is 1 where their spins are the same. The counts and the mean are over the shells above that have a principal value of 5 MHz or more in HSE06, and the mean is of the changes' sizes, in the principal value whose axis lies nearest to that of HSE06's largest. DD-PBE0 has nearly HSE06's share of exact exchange in this host, so their agreement is little test.", "DD-PBE0": {"overlap_of_the_atoms'_spins": 1.0, "shells_with_the_same_sign_of_a": "5 of 5", "same_strongest_shell": true, "mean_change_in_the_largest_principal_value_percent": 1}, "r²SCAN": {"overlap_of_the_atoms'_spins": 0.93, "shells_with_the_same_sign_of_a": "5 of 5", "same_strongest_shell": true, "mean_change_in_the_largest_principal_value_percent": 12}, "PBEsol": {"overlap_of_the_atoms'_spins": 0.79, "shells_with_the_same_sign_of_a": "5 of 5", "same_strongest_shell": true, "mean_change_in_the_largest_principal_value_percent": 22}}, "host_crystal": {"space_group": "P6_3/m", "primitive_cell_Å": ["0.0000 0.0000 -2.9061", "3.8027 -6.5865 0.0000", "-7.6055 0.0000 0.0000"], "supercell_matrix": [[0, 2, 1], [0, 1, -1], [-4, -1, 0]], "nearest_image_Å": 13.2}, "run_times": ["a rough start in PBEsol or PBEsol+U, an HSE06 relaxation, and the couplings in HSE06 and then in the three other methods, in VASP (168 atoms): 2,104 s on 16 vCPUs (AMD EPYC)."]}